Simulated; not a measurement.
{"formula": "Zr4C2BiAs", "space_group": "P-6m2", "property": "plasma frequency and Fermi velocity", "method": {"name": "r²SCAN", "program": "The DFT code and BoltzTraP2 26.3.1", "known_error": "In our tests on 28 metals, its plasma frequencies missed the measured ones by 13% in the median and were mostly too high, most of all in the magnets Fe and FeSn, at 1.7 and 2.6 times the measured."}, "notes": ["BoltzTraP2 interpolated the bands from 120 irreducible k-points. The sums over the Fermi surface are at 300 K, without spin–orbit coupling. The plasma frequency is Drude's, unscreened. All electrons are taken to have one mean free path λ, which isn't calculated. Correlations that make electrons heavier are left out."], "values": {"plasma_frequency_eV": 3.74, "rms_fermi_velocity_1e5_m_per_s": 4.49, "resistivity_times_mean_free_path_1e-16_ohm_m2": 16.9, "lowest_plasma_frequency_eV": 1.66, "highest_plasma_frequency_eV": 4.43, "resistivity_times_mean_free_path_along_best_axis_1e-16_ohm_m2": 12.2, "resistivity_times_mean_free_path_along_worst_axis_1e-16_ohm_m2": 73.6}, "structure": {"cell": {"a": 3.468, "c": 13.545}, "sites": [["Zr", "2g", 0, 0, 0.3607], ["Zr", "2h", "1/3", "2/3", 0.1793], ["C", "2i", "2/3", "1/3", 0.2673], ["Bi", "1a", 0, 0, 0], ["As", "1d", "1/3", "2/3", 0.5]], "relaxed_in": "r²SCAN", "starting_structure": "a calculated one from the Open Quantum Materials Database"}, "ground_state": {"method": "r²SCAN", "program": "dft", "energy_above_hull_meV_per_atom": 37, "magnetic_order": "none"}, "notes_on_the_results": {"notes": ["The plasma frequency is 4.43 eV in the ab plane and 1.66 along c, with a root mean square of 3.74. On their own k-mesh, these sums have 0.47 states per eV and atom at the Fermi level.", "The resistivity times λ is 12.2 × 10⁻¹⁶ Ω m² in the ab plane and 73.6 along c, with a harmonic mean of 16.9."]}, "run_times": {"this_property": ["r²SCAN single point with band energies, 2 runs (8 atoms, 363 k-points): 21 s (bands at 63 k-points) and 28 s (bands at 120 k-points) on 4 vCPUs (AMD EPYC).", "r²SCAN single point with band energies (8 atoms, 363 k-points, bands at 320 k-points): 15 s on 16 vCPUs (AMD EPYC).", "BoltzTraP2, band interpolation and Boltzmann transport, 2 runs (8 atoms, 7 bands): 5 s (63 irreducible k-points) and 6 s (120 irreducible k-points) on 4 vCPUs (AMD EPYC).", "Together these used 8.0 vCPU-minutes."]}}